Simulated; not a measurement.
{"formula": "La3TaO7", "space_group": "Cmcm", "property": "phonon spectrum", "method": {"name": "harmonic phonons by finite displacements in r²SCAN", "program": "Our DFT code for the forces and phonopy 4.13 for the interpolation, with our own scripts for the force constants and sums", "known_error": "In our tests of r²SCAN, 11 of 136 crystals with a measured structure had an imaginary mode, and in 7 crystals whose lowest mode was at 20i to 73i cm⁻¹, VASP's lay within 9 cm⁻¹ of it."}, "notes": ["The force constants are from frozen waves at 6 distinct wavevectors, on a superlattice that is at least 13 Å across.", "The LO–TO splitting is from Born charges and ε∞ found by perturbation theory in our DFT code with r²SCAN.", "The zone's boundary is listed only where a wave doubles the cell.", "The dispersion's lines are in the reciprocal axes of the conventional cell, and run from Γ up to the wave that doubles the primitive cell. A point with * is interpolated, which is least sure for the lowest branches, and can make a real mode imaginary. At ζ = 0 the longitudinal modes have their shift for that direction.", "A negative frequency is an imaginary one.", "Wavevectors q are in the reciprocal axes of the conventional cell. After ≡ comes the shortest equivalent one.", "The values leave out spin–orbit coupling.", "The remaining notes are on the crystal's structure and ground state.", "A crystal with this formula and space group has been made, but this one began from another, predicted structure, and needn't have the same arrangement of atoms.", "In a wide-gap oxide of Ti, V, Nb, Ta, Mo or W, the gap in r²SCAN is typically 0 to 15% below the measured edge of absorption, by our tests."], "caution": "Some of these results are doubtful; see the notes after them.", "structure": {"cell": {"a": 7.731, "b": 11.073, "c": 7.825}, "sites": [["La", "4a", 0, 0, 0], ["La", "8g", 0.2345, 0.2661, 0.25], ["Ta", "4b", 0, 0.5, 0], ["O", "4c", 0, 0.1333, 0.25], ["O", "4c", 0, 0.4513, 0.25], ["O", "4c", 0, 0.8715, 0.25], ["O", "16h", 0.1884, 0.3789, 0.5264]], "relaxed_in": "r²SCAN", "starting_structure": "a guess, made by putting other elements into another crystal's structure, and relaxing or resizing it with learned potentials"}, "values": {"has_imaginary_modes": true, "most_imaginary_frequency_cm-1": -11, "most_imaginary_at": "Γ", "highest_frequency_cm-1": 815, "optical_frequencies_at_gamma_cm-1": [-11, 31, 64, 75, 80, 83, 93, 102, 118, 122, 127, 127, 133, 135, 142, 157, 166, 174, 180, 181, 185, 189, 199, 210, 215, 227, 241, 249, 250, 263, 266, 270, 291, 295, 298, 299, 300, 317, 320, 346, 353, 353, 364, 367, 379, 401, 406, 422, 424, 426, 443, 447, 457, 480, 504, 533, 543, 546, 566, 584, 632, 726, 815], "frequencies_at_zone_boundary_cm-1": {"q = (1, 0, 0) ≡ (0, 1, 0)": [18, 29, 55, 68, 71, 86, 89, 90, 94, 95, 96, 98, 104, 122, 122, 124, 131, 134, 140, 158, 168, 182, 184, 193, 194, 221, 224, 231, 233, 233, 235, 247, 266, 279, 281, 285, 298, 302, 312, 331, 332, 339, 340, 347, 354, 357, 372, 376, 378, 402, 426, 461, 467, 468, 476, 487, 508, 519, 523, 568, 569, 571, 627, 636, 730, 812], "q = (1, 0, 1/2) ≡ (0, 1, 1/2)": [22, 22, 82, 82, 88, 88, 90, 90, 98, 98, 102, 102, 117, 117, 119, 119, 135, 135, 167, 167, 174, 174, 179, 179, 203, 203, 211, 211, 229, 229, 257, 257, 280, 280, 290, 290, 295, 295, 301, 301, 330, 330, 353, 353, 365, 365, 378, 378, 387, 387, 426, 426, 463, 463, 497, 497, 526, 526, 572, 572, 573, 573, 596, 596, 778, 778], "q = (0, 0, 1/2)": [26, 26, 62, 62, 72, 72, 95, 95, 103, 103, 120, 120, 124, 124, 130, 130, 150, 150, 160, 160, 160, 160, 164, 164, 188, 188, 219, 219, 233, 233, 270, 270, 279, 279, 295, 295, 300, 300, 303, 303, 323, 323, 361, 361, 367, 367, 379, 379, 412, 412, 415, 415, 437, 437, 486, 486, 504, 504, 529, 529, 601, 601, 613, 613, 780, 780], "q = (1/2, 1/2, 0)": [49, 50, 58, 63, 78, 79, 82, 91, 96, 98, 106, 110, 117, 117, 122, 130, 131, 142, 151, 153, 157, 170, 184, 198, 198, 219, 219, 225, 233, 236, 254, 259, 266, 266, 273, 279, 291, 312, 314, 323, 328, 329, 351, 355, 361, 365, 366, 378, 386, 400, 426, 434, 447, 447, 462, 509, 510, 519, 535, 542, 566, 573, 622, 654, 727, 813], "q = (1/2, 1/2, 1/2)": [59, 59, 75, 75, 85, 85, 87, 87, 96, 96, 116, 116, 128, 128, 130, 130, 147, 147, 157, 157, 165, 165, 180, 180, 194, 194, 218, 218, 238, 238, 257, 257, 270, 270, 279, 279, 305, 305, 322, 322, 328, 328, 350, 350, 357, 357, 373, 373, 399, 399, 424, 424, 446, 446, 492, 492, 510, 510, 561, 561, 589, 589, 608, 608, 778, 778]}, "dispersion_cm-1": {"(ζ, 0, 0)": {"ζ = 0": [-11, 0, 0, 0, 51, 64, 75, 80, 83, 102, 118, 122, 126, 127, 127, 135, 142, 157, 164, 166, 174, 180, 181, 185, 189, 199, 210, 215, 227, 241, 250, 257, 263, 266, 270, 291, 295, 298, 300, 306, 320, 346, 353, 353, 364, 367, 379, 396, 406, 422, 424, 426, 429, 447, 457, 480, 504, 510, 533, 546, 566, 584, 632, 650, 726, 815], "ζ = 1/2*": [48, 58, 60, 63, 73, 77, 81, 87, 92, 97, 105, 112, 116, 116, 119, 132, 140, 151, 155, 155, 167, 167, 181, 188, 200, 211, 222, 226, 228, 243, 254, 260, 262, 263, 271, 285, 289, 311, 321, 327, 334, 336, 338, 347, 355, 363, 374, 375, 394, 399, 429, 436, 447, 448, 460, 500, 513, 515, 539, 551, 567, 573, 634, 635, 728, 813], "ζ = 1": [18, 29, 55, 68, 71, 86, 89, 90, 94, 95, 96, 98, 104, 122, 122, 124, 131, 134, 140, 158, 168, 182, 184, 193, 194, 221, 224, 231, 233, 233, 235, 247, 266, 279, 281, 285, 298, 302, 312, 331, 332, 339, 340, 347, 354, 357, 372, 376, 378, 402, 426, 461, 467, 468, 476, 487, 508, 519, 523, 568, 569, 571, 627, 636, 730, 812]}, "(0, ζ, 0)": {"ζ = 0": [-11, 0, 0, 0, 31, 64, 75, 80, 83, 93, 102, 118, 122, 127, 127, 133, 135, 142, 166, 174, 178, 181, 185, 185, 189, 199, 215, 215, 227, 241, 249, 251, 263, 266, 291, 295, 298, 299, 300, 306, 317, 346, 353, 353, 364, 367, 367, 401, 406, 415, 422, 426, 443, 447, 457, 480, 499, 504, 543, 546, 566, 584, 632, 648, 726, 815], "ζ = 1/2*": [13, 31, 42, 46, 70, 73, 86, 86, 88, 102, 103, 106, 115, 118, 120, 124, 127, 132, 154, 166, 167, 172, 177, 187, 207, 217, 221, 222, 228, 243, 245, 253, 265, 280, 280, 289, 293, 302, 305, 315, 327, 338, 345, 346, 363, 368, 374, 376, 391, 414, 421, 447, 455, 462, 462, 490, 493, 513, 538, 558, 566, 577, 630, 642, 728, 813], "ζ = 1": [18, 29, 55, 68, 71, 86, 89, 90, 94, 95, 96, 98, 104, 122, 122, 124, 131, 134, 140, 158, 168, 182, 184, 193, 194, 221, 224, 231, 233, 233, 235, 247, 266, 279, 281, 285, 298, 302, 312, 331, 332, 339, 340, 347, 354, 357, 372, 376, 378, 402, 426, 461, 467, 468, 476, 487, 508, 519, 523, 568, 569, 571, 627, 636, 730, 812]}, "(0, 0, ζ)": {"ζ = 0": [-11, 0, 0, 0, 31, 75, 77, 80, 83, 93, 104, 118, 122, 127, 127, 133, 135, 142, 157, 166, 174, 180, 181, 185, 189, 210, 213, 215, 227, 249, 250, 263, 265, 270, 289, 295, 298, 299, 300, 317, 320, 346, 353, 353, 364, 367, 379, 401, 406, 407, 422, 424, 443, 447, 457, 480, 504, 522, 533, 543, 546, 584, 632, 649, 726, 815], "ζ = 1/4*": [16, 26, 38, 39, 66, 72, 85, 94, 96, 96, 104, 112, 117, 129, 131, 133, 135, 151, 154, 162, 169, 170, 178, 183, 187, 199, 206, 220, 240, 245, 245, 269, 275, 276, 291, 297, 300, 300, 303, 310, 311, 341, 355, 357, 364, 367, 380, 393, 404, 414, 417, 421, 440, 440, 469, 488, 499, 522, 524, 532, 573, 592, 623, 636, 745, 806], "ζ = 1/2": [26, 26, 62, 62, 72, 72, 95, 95, 103, 103, 120, 120, 124, 124, 130, 130, 150, 150, 160, 160, 160, 160, 164, 164, 188, 188, 219, 219, 233, 233, 270, 270, 279, 279, 295, 295, 300, 300, 303, 303, 323, 323, 361, 361, 367, 367, 379, 379, 412, 412, 415, 415, 437, 437, 486, 486, 504, 504, 529, 529, 601, 601, 613, 613, 780, 780]}}, "density_of_states": {"bin_width_cm-1": 50, "percent_of_modes": [2, 12, 14, 10, 8, 10, 9, 9, 6, 4, 5, 4, 3, 0, 1, 1, 1], "percent_imaginary": "<0.1"}, "mean_frequency_cm-1": null, "zero_point_energy_meV_per_atom": null, "vibrational_entropy_J_per_K_mol_atoms": null, "isochoric_heat_capacity_J_per_K_mol_atoms": null}, "ground_state": {"method": "r²SCAN", "program": "our DFT code", "energy_above_hull_meV_per_atom": 6, "magnetic_order": "none"}, "notes_on_the_results": {"notes": ["There are imaginary modes at 1 of the 6 wavevectors that were calculated. The lowest calculated mode is 11i cm⁻¹ at Γ. It has 90% of its kinetic energy on La and 10% on O, and moves the atoms mostly along a. La moves furthest. So the crystal would probably distort at 0 K, unless zero-point motion prevents it. Heat can make such a structure stable, which harmonic phonons can't show.", "The optical frequencies at Γ are without the shift of the longitudinal modes, which takes none above the highest.", "The sums over the modes don't count as values, since they need every mode to be real. With every imaginary mode taken as a real one of the same size, the sums over the zone give a mean frequency of 293 cm⁻¹, a zero-point energy of 54.5 meV per atom, and at 298 K an entropy of 24.4 and a heat capacity of 20.6 J/(K·mol of atoms). The lowest gap in the spectrum runs from 654 to 726 cm⁻¹.", "The remaining notes are on the crystal's structure and ground state.", "The crystal lies 6 meV per atom above another structure of this formula, one from the Materials Project in space group Cmcm too but with its atoms arranged differently."]}, "run_times": {"this_property": ["Our DFT code, r²SCAN single point (22 atoms, 48 k-points): 25 s on 4 vCPUs (AMD EPYC).", "Our DFT code, r²SCAN single point, 92 runs: from 13 s (22 atoms, 48 k-points) to 46 s (44 atoms, 24 k-points) on 16 vCPUs (AMD EPYC), summing to 43 min.", "Our DFT code, r²SCAN DFPT permittivity and Born charges with their ground state (22 atoms, 36 k-points, further k-points of its own for the field's response): 12 s on 16 vCPUs (AMD EPYC).", "phonopy, phonon spectrum and thermal properties from given force constants (22 atoms): 6 s on 4 vCPUs (AMD EPYC).", "phonopy, phonon density of states from given force constants (22 atoms): 3 s on 4 vCPUs (AMD EPYC).", "phonopy, phonon dispersion from given force constants (22 atoms): 3 s on 4 vCPUs (AMD EPYC).", "Together these used 12 vCPU-hours."]}}